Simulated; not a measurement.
{"formula": "Sr3TaN3", "space_group": "P6_3/m", "property": "band gap", "method": {"name": "HSE06, without phonons or spin–orbit coupling, but for the values that name the coupling", "program": "dft", "known_error": "In our tests on 150 semiconductors to which it gave 1 to 4 eV, HSE06 missed the measured gap by 0.3 eV on average, and was up to about 1 eV too narrow in ionic ones."}, "notes": ["HSE06's band edges were sought on its k-mesh, at points where the ground state's bands lie at or near their edges, and where its own levels pointed to a narrower gap. So a place that symmetry doesn't fix is usually taken from those bands, and is only rough.", "The change that spin–orbit coupling makes to the gap is from HSE06 made self-consistent with it.", "Coordinates of k are in the reciprocal axes of the conventional cell."], "values": {"band_gap_eV": 1.47, "gap_type": "indirect", "valence_top_at": "H", "conduction_bottom_at": "near k = (0, 0, 0.46)", "least_direct_gap_eV": 1.52, "least_direct_gap_at": "near k = (0, 0, 0.46)", "band_gap_with_spin_orbit_eV": 1.47, "least_direct_gap_with_spin_orbit_eV": 1.52}, "structure": {"cell": {"a": 7.901, "c": 5.482}, "sites": [["Sr", "6h", 0.357, 0.1147, 0.25], ["Ta", "2c", "1/3", "2/3", 0.25], ["N", "6h", 0.1328, 0.74, 0.25]], "relaxed_in": "r²SCAN", "starting_structure": "a calculated one from the Alexandria database"}, "ground_state": {"method": "r²SCAN", "program": "dft", "energy_above_hull_meV_per_atom": 92, "band_gap_eV": 1.2, "band_gap_with_spin_orbit_eV": 1.19, "magnetic_order": "none"}, "run_times": {"this_property": ["HSE06 single point with band energies, 2 runs (14 atoms): 14 s (3×3×3 k-mesh, bands at 2 k-points) and 32 s (80 k-points, bands at 5 k-points) on 16 vCPUs (AMD EPYC).", "HSE06+SOC single point with band energies (14 atoms, 3×3×3 k-mesh, bands at 2 k-points): 1.9 min on 16 vCPUs (AMD EPYC).", "Together these used 43 vCPU-minutes."]}}